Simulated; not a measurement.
{"formula": "AgZnGaTe3", "space_group": "Cm", "property": "dielectric response", "method": {"name": "r²SCAN perturbation theory for the field, and r²SCAN+rVV10 finite displacements for the vibrations, at 0 K", "program": "dft"}, "notes": ["In our tests on crystals that have gaps under 1.5 eV and no Pb or Bi, the electronic permittivity was up to 40% off.", "The indices and the reflectance, at normal incidence, hold well below the gap and above the vibrations, and the polarisability is by Clausius and Mossotti's relation. A single permittivity is a mean over directions, and the single index and the reflectance follow from the mean electronic permittivity. The principal indices are listed lowest first, and the birefringence is their spread.", "Tensors have x along a and y in the plane of a and b, and a Born tensor is that of the atom at its site's listed position, with a row for each direction of the field. An element's sites are numbered in the structure's order.", "The listed frequencies are harmonic, at Γ and transverse, with each degenerate set given once. Stability away from Γ wasn't calculated.", "The static permittivity is for a cell that keeps its shape, so it leaves out any part from a piezoelectric strain.", "The values leave out spin–orbit coupling.", "The remaining notes are on the crystal's structure and ground state.", "r²SCAN+rVV10 puts Cu's and Ag's filled d levels too high, so such a compound's gap is typically 0.6 to 1.1 eV too narrow, and can close.", "With spin–orbit coupling a gap in r²SCAN+rVV10 is usually too narrow, so it needn't be nearer the real one than the gap without."], "caution": "Some of these results are doubtful; see the notes after them.", "values": {"static_permittivity": 11.8, "electronic_permittivity": 9.46, "ionic_permittivity": 2.3, "refractive_index": 3.08, "principal_refractive_indices": [3.057, 3.085, 3.086], "birefringence": 0.03, "reflectance_below_the_gap": 0.259, "electronic_polarisability_Å3_per_formula_unit": 31.2, "static_permittivity_tensor": [[11.5, 0, -0.2], [0, 12.3, 0], [-0.2, 0, 11.4]], "electronic_permittivity_tensor": [[9.41, 0, -0.08], [0, 9.52, 0], [-0.08, 0, 9.45]], "born_charges_e": [{"site": "Ag", "mean": 1.05, "tensor": [[1.01, 0, -0.02], [0, 1.09, 0], [-0.14, 0, 1.05]]}, {"site": "Zn", "mean": 2.07, "tensor": [[2.11, 0, 0.23], [0, 2.0, 0], [-0.22, 0, 2.11]]}, {"site": "Ga", "mean": 2.57, "tensor": [[2.52, 0, -0.01], [0, 2.85, 0], [0.24, 0, 2.34]]}, {"site": "Te1", "mean": -1.99, "tensor": [[-1.9, 0, 0.28], [0, -2.66, 0], [0.4, 0, -1.43]]}, {"site": "Te2", "mean": -1.79, "tensor": [[-2.21, 0, -0.3], [0, -1.27, 0], [-0.23, 0, -1.88]]}, {"site": "Te3", "mean": -1.91, "tensor": [[-1.53, 0, -0.18], [0, -2.02, 0], [-0.05, 0, -2.19]]}], "infrared_active_frequencies_cm-1": [31, 55, 61, 68, 114, 124, 130, 135, 143, 169, 170, 178, 189, 207, 222], "permittivity_that_each_adds": [0.0, 0.0, 0.0, 0.01, 0.04, 0.08, 0.14, 0.14, 0.0, 0.3, 0.39, 0.41, 0.32, 0.21, 0.26], "other_optical_frequencies_cm-1": [], "highest_polar_longitudinal_frequency_cm-1": 232}, "structure": {"cell": {"a": 14.475, "b": 4.325, "c": 6.264, "beta": 115.54}, "sites": [["Ag", "2a", 0, 0, 0], ["Zn", "2a", 0.3327, 0, 0.3272], ["Ga", "2a", 0.6645, 0, 0.6748], ["Te", "2a", 0.1719, 0, 0.4286], ["Te", "2a", 0.4971, 0, 0.7254], ["Te", "2a", 0.8269, 0, 0.0819]], "relaxed_in": "r²SCAN+rVV10", "starting_structure": "a calculated one, made by putting other elements into a structure from the Materials Project or the Crystallography Open Database and relaxing it with the learned potential PET-OMat"}, "ground_state": {"method": "r²SCAN+rVV10", "program": "dft", "energy_above_hull_meV_per_atom": 17, "magnetic_order": "none"}, "notes_on_the_results": {"notes": ["The least direct gap is only 0.51 eV in r²SCAN, whose gaps are usually too narrow, so the electronic permittivity and the figures that follow from it may be too large. In our tests r²SCAN's ε∞ was 7% above measurement in GaAs, but 29% in Cu₂O, whose band edge has d states.", "Of the 2.30 that the ions add to the mean permittivity, 0.41 comes from the vibration at 178 cm⁻¹ (kinetic energy 58% Zn and 39% Te), 0.39 from that at 170 cm⁻¹ (58% Ga and 41% Te) and 0.32 from that at 189 cm⁻¹ (65% Zn and 32% Te). The lowest vibration that adds 0.1 or more is at 130 cm⁻¹ (54% Te and 38% Ag), and adds 0.14. The polar vibrations' mean frequency, weighted by what each adds and taken over inverse squares, is 171 cm⁻¹. That leaves out those under 124 cm⁻¹, which together add only 0.06.", "The lowest optical vibration's kinetic energy is 48% Te, 38% Ag and 10% Zn, and the highest one's 68% Ga and 31% Te."], "on_the_method": {"known_error": "In our tests against measurements, in r²SCAN, electronic permittivities over 5, in transition metals' compounds, were typically 16% too high (12 crystals), and static ones under 20 in those compounds were 13% off (10, mostly measured at room temperature)."}}, "run_times": {"this_property": ["r²SCAN+rVV10 finite-difference Γ-point phonons with their ground state (6 atoms, 192 k-points): 92 s on 16 vCPUs (AMD EPYC).", "r²SCAN DFPT permittivity and Born charges with their ground state (6 atoms, 192 k-points, further k-points of its own for the field's response): 87 s on 16 vCPUs (Intel Xeon).", "Together these used 48 vCPU-minutes."]}}